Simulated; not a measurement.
{"material": "amorphous La₇₈Ti₂₂ oxide", "family": "amorphous high-κ oxides", "design": {"base": "La", "second": "Ti", "second_percent": 22, "third": null, "third_percent": 0, "fourth": null, "fourth_percent": 0, "nitrogen": 0}, "nominal_atomic_percent": {"La": 29.89, "O": 61.69, "Ti": 8.43}, "method": "The learned potential PET-MAD-S 1.6 cooled 6 melts of about 100 atoms (starting temperature 3600 to 4300 K) at 79 to 94 K/ps, with its pressure corrected to DFT's, to 45% of their starting temperature, and then to 300 K in a few ps. r²SCAN+rVV10 then relaxed each glass's atoms and volume at 0 K. Springs kept the hot anions from pairing. So fast a quench leaves more disorder than a real glass has, and the composition may really crystallise or unmix. VASP then calculated the cells in r²SCAN+rVV10 at one k-point, without spin. A cell counts as relaxed if no force is over 0.15 eV/Å. A learned potential proposes how the ions follow a strain or a field, and directions in which it slides are pinned. That can leave one cell's modulus a fifth too high. The moduli are Voigt's averages, an upper bound. Neighbours are counted within 1.32 times the cation's usual distance to its three nearest anions, and their means are over the cations. The mean bond length averages each kind of bond's median. The formation energy is from the elements' crystals and molecules, whose runs had their own cutoff and k-meshes, with no correction. The electrons' responses are plain r²SCAN's. The spectrum is of independent electrons on a finer mesh, with the empty bands raised by HSE06's shift. Tauc's line is fitted where α is 30,000 to 200,000 per cm, and no gap is given where it ends well below the cells' lowest transitions. The index is at 633 nm, from ε∞ in a finite field, with that spectrum's dispersion.", "check_against_measurements": {"summary": "Against measurements on dense films and bulk glasses of oxides and oxynitrides, this method's mean error, and its root-mean-square error in a change, were: density 1% low and 5% (45 cases); Young's modulus 18% low and 21% (29 cases); index 1% high and 3% (34 cases); dielectric constant κ 3% low and 37% (76 cases); Tauc gap 13% low and 23% (31 cases, and 1 with no value). Over amorphous materials of all sorts, they were 1% high and 2% for 50 bond lengths, and 1% high and 13% for 53 coordination numbers. No formation energy or thermal conductivity was compared.", "properties": {"density": {"bar": "met", "least_change_taken_as_resolved": "12%"}, "Young's modulus": {"bar": "missed, with an error in a change of 21% (23% among films), against a bar of 11% and 64% for predicting no change", "least_change_taken_as_resolved": "26%"}, "refractive index": {"bar": "missed, with an error in a change of 4.1% among films, against a bar of 3.5% and 19% for predicting no change", "least_change_taken_as_resolved": "7%"}, "dielectric constant κ": {"bar": "missed, with an error in a change of 37% (45% among films), against a bar of 15% and 90% for predicting no change", "least_change_taken_as_resolved": "57%"}, "Tauc gap": {"bar": "missed, with an error in a change of 23%, against a bar of 9% and 39% for predicting no change", "least_change_taken_as_resolved": "26%"}, "mean bond length": {"bar": "missed, with an error in a change of 2.7% among films, against a bar of 2% and 22% for predicting no change", "least_change_taken_as_resolved": "4%"}, "mean coordination number": {"bar": "missed, with an error in a change of 13% (15% among films), against a bar of 10% and 69% for predicting no change", "least_change_taken_as_resolved": "17%"}}}, "known_limit": "In the comparison with measurements, five of nine films with much La or Zr had a calculated κ of 1.6 to 1.8 times the measured one, though two of LaLuO₃ had a third too little. So a rise in κ that comes from adding either may not be real.", "density_g_per_cm3": {"mean": 5.826, "standard_error": 0.038, "cells": 6}, "youngs_modulus_gpa": {"mean": 85.723, "standard_error": 3.23, "cells": 6}, "refractive_index": {"mean": 2.095, "standard_error": 0.016, "cells": 4}, "static_dielectric_constant": {"mean": 24.057, "standard_error": 1.472, "cells": 4}, "tauc_gap_ev": {"mean": 4.707, "standard_error": 0.068, "cells": 4}, "mean_coordination": {"mean": 6.355, "standard_error": 0.08, "cells": 6}, "mean_bond_length_angstrom": {"mean": 2.372, "standard_error": 0.002, "cells": 6}, "formation_energy_ev_per_atom": {"mean": -3.661, "standard_error": 0.005, "cells": 6}, "reuss_lower_bound_on_youngs_modulus_gpa": 79.583, "neighbours": {"La": {"O": {"number": 6.806, "median_distance_angstrom": 2.472}}, "O": {"La": {"number": 3.293, "median_distance_angstrom": 2.472}, "Ti": {"number": 0.653, "median_distance_angstrom": 1.869}}, "Ti": {"O": {"number": 4.765, "median_distance_angstrom": 1.869}}}, "spectrum": {"note": "Near and below the gap it includes the defect states that so fast a quench leaves.", "photon_energy_ev": [3.7, 4.2, 4.7, 5.2, 5.7, 6.2, 6.7, 7.2, 7.7], "epsilon_2": [0.0, 0.0, 0.015, 0.381, 1.378, 2.595, 3.734, 5.034, 5.278]}, "notes_on_the_results": {"remarks": ["HSE06's highest filled and lowest empty levels at Γ, which may be a defect's, lie 4.81, 4.64, 4.69, 4.69 eV apart in the cells. It puts the six levels on each side of the gap 1.17 eV further apart, on average, than r²SCAN does.", "Tauc's line is fitted to the cells' mean r²SCAN spectrum of independent electrons, raised by that much, where α is 30,000 to 200,000 cm⁻¹. α first reaches 10,000 cm⁻¹ at 4.95 eV and 100,000 cm⁻¹ at 5.50 eV.", "The cells' own indices are 2.080, 2.075, 2.081, 2.143, and those cells' mean density is 5.822 g/cm³."]}, "run_times": ["melt and quench on the learned potential PET-MAD-S 1.6 (with VASP's single points, to correct its pressure), 6 runs (99 to 102 atoms): 6,264 to 10,330 s each on 4 vCPUs (AMD EPYC).", "r²SCAN+rVV10 relaxation in VASP, 6 runs (99 to 102 atoms): 1,203 to 5,625 s each on 16 vCPUs (AMD EPYC, Intel Xeon).", "r²SCAN response to a field in VASP, 4 runs (99 to 102 atoms): 4,053 to 7,219 s each on 16 vCPUs (AMD EPYC).", "r²SCAN+rVV10 force constants in VASP, 4 runs (99 to 102 atoms): 1,349 to 3,696 s each on 16 vCPUs (AMD EPYC, Intel Xeon).", "r²SCAN+rVV10 elastic constants in VASP, 6 runs (99 to 102 atoms): 2,446 to 6,605 s each on 16 vCPUs (AMD EPYC, Intel Xeon).", "HSE06 levels in VASP, 4 runs (99 to 102 atoms): 464 to 737 s each on 16 vCPUs (AMD EPYC, Intel Xeon).", "r²SCAN optical spectrum in VASP, 4 runs (99 to 102 atoms): 1,799 to 2,475 s each on 16 vCPUs (AMD EPYC)."]}